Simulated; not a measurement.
{"formula": "HfMoZn4", "space_group": "F-43m", "property": "orbital make-up of the electronic states", "method": {"name": "r²SCAN, with Löwdin's projections of the states", "program": "our DFT code", "known_error": "In our tests on 61 crystals, our DFT code and VASP agreed within 0.05 eV on a centre and 1 point on a share nine times in ten, but another choice of orbitals often changes a share by 10 to 60% of itself, and typically moves a centre by 0.1 eV, or by 0.3 for an early metal's d and 0.7 for a metal's p."}, "notes": ["Our DFT code projects the states on free atoms' orbitals, made orthogonal by Löwdin's method, and our own script averages over energy, so counts and shares are approximate.", "A shell's centre is the mean energy of the middle 80% of its filled states, over all its element's atoms, and its marks are the means around their 10% and 90% points. Its count includes its share of the bonds, so a formally empty shell has one too.", "In our tests against measurement (in arXiv:1505.05245 and arXiv:2007.11150), r²SCAN put the d states of Zn and Cd 1.6 to 3.2 eV too high.", "Energies are from the Fermi level, and states are counted down to −17 eV. A shell may have gaps between its marks, so its centre is a mean and needn't be a level. Weight in a distant band can pull a mark far out, and the centre too.", "Densities of states are of both spins, and are converged to about 5%, except beside narrow peaks and in dips. Those at the Fermi level are averaged over about 0.1 eV, so beside a steep edge they take in its tail.", "The rest of the states lies in shells that aren't named, such as most elements' outer s, or in no orbital, as between the atoms. Most metals' empty p shells aren't projected on, so their neighbours' counts and shares take in part of that weight.", "These states are calculated without spin–orbit coupling, which would split Hf 5d."], "values": {"filled_shells": {"Hf 5d": {"electrons_per_atom": 3.7, "centre_eV": -1.71, "lower_mark_eV": -6.1, "upper_mark_eV": -0.4}, "Mo 4d": {"electrons_per_atom": 5.8, "centre_eV": -1.23, "lower_mark_eV": -4.2, "upper_mark_eV": -0.3}, "Zn 3d": {"electrons_per_atom": 9.9, "centre_eV": -7.37, "lower_mark_eV": -8.1, "upper_mark_eV": -6.8}}, "states_at_the_fermi_level_per_eV_per_atom": 0.41, "mean_states_per_eV_per_atom_in_ranges_from_the_fermi_level": {"−1.5 to 0 eV": 0.85, "−0.3 to 0 eV": 0.54, "0 to 0.3 eV": 0.37, "0 to 1.5 eV": 0.24}, "shares_at_the_fermi_level_percent": {"Mo 4d": 54, "Hf 5d": 14, "Zn 3d": 2, "the rest": 29}, "states_at_the_fermi_level_per_eV_per_atom_of_its_element": {"Hf 5d": 0.35, "Mo 4d": 1.32, "Zn 3d": 0.013}}, "structure": {"cell": {"a": 7.071}, "sites": [["Hf", "4a", 0, 0, 0], ["Mo", "4c", 0.25, 0.25, 0.25], ["Zn", "16e", 0.6244, 0.6244, 0.6244]], "relaxed_in": "r²SCAN", "starting_structure": "a calculated one from the Open Quantum Materials Database"}, "ground_state": {"method": "r²SCAN", "program": "our DFT code", "energy_above_hull_meV_per_atom": 0, "magnetic_order": "none"}, "notes_on_the_results": {"notes": ["Within 1.5 eV of the Fermi level the density of states, per eV and atom and averaged over about 0.1 eV, is highest (1.53) at −0.40 eV. It stays above half of that from −0.78 to −0.23 eV. Within 1.5 eV of the Fermi level it is lowest (0.090) at +1.25 eV."]}, "run_times": {"this_property": ["Our DFT code, r²SCAN single point with density of states (6 atoms, 9×9×9 k-mesh, 16×16×16 k-mesh for the density of states): 30 s on 4 vCPUs (AMD EPYC)."]}}